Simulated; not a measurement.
{"formula": "TlSrInF6", "space_group": "Imma", "property": "band gap", "method": {"name": "HSE06, without phonons or spin–orbit coupling, but for the values that name the coupling", "program": "dft"}, "notes": ["HSE06's band edges were sought on its k-mesh, at points where the ground state's bands lie at or near their edges, and where its own levels pointed to a narrower gap. So a place that symmetry doesn't fix is usually taken from those bands, and is only rough.", "The change that spin–orbit coupling makes to the gap is from HSE06 made self-consistent with it.", "In our tests on five halides of Tl or Pb, HSE06's gap with the coupling was 0.4 to 1.0 eV narrower than the measured one.", "Coordinates of k are in the reciprocal axes of the conventional cell."], "structure": {"cell": {"a": 7.853, "b": 7.752, "c": 10.626}, "sites": [["Tl", "4e", 0, 0.25, 0.6404], ["Sr", "4c", 0.25, 0.25, 0.25], ["In", "4a", 0, 0, 0], ["F", "4e", 0, 0.25, 0.0827], ["F", "4e", 0, 0.25, 0.376], ["F", "16j", 0.1852, 0.0342, 0.867]], "relaxed_in": "r²SCAN", "starting_structure": "a calculated one from the Alexandria database"}, "values": {"band_gap_eV": 5.91, "gap_type": "indirect", "valence_top_at": "near k = (0.4, 0, 0)", "conduction_bottom_at": "zone-boundary point k = (0.5, 0, 0.5)", "least_direct_gap_eV": 5.96, "least_direct_gap_at": "near k = (0.47, 0, 0)", "band_gap_with_spin_orbit_eV": 5.84, "least_direct_gap_with_spin_orbit_eV": 5.87}, "ground_state": {"method": "r²SCAN", "program": "dft", "energy_above_hull_meV_per_atom": 83, "band_gap_eV": 5.06, "band_gap_with_spin_orbit_eV": 4.98, "magnetic_order": "none"}, "notes_on_the_results": {"on_the_method": {"known_error": "In our tests on ten ionic halides to which it gave 4 to 6 eV, HSE06 was 1.1 to 2.6 eV narrower than the measured band gap."}}, "run_times": {"this_property": ["HSE06 single point with band energies, 2 runs (18 atoms, 16 k-points): 16 s (bands at 3 k-points) and 35 s (bands at 6 k-points) on 16 vCPUs (Intel Xeon).", "HSE06+SOC single point with band energies (18 atoms, 16 k-points, bands at 3 k-points): 80 s on 32 vCPUs (Intel Xeon).", "Together these used 56 vCPU-minutes."]}}